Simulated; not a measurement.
{"formula": "Li8Pb3", "space_group": "R-3m", "property": "electron–phonon coupling and superconductivity", "method": {"name": "Harmonic phonons and their coupling to the electrons by linear response in r²SCAN, without spin–orbit coupling, and then the isotropic Eliashberg equations, with an assumed μ* of 0.13, the conventional value (arXiv:cond-mat/9604124), which we take at the phonons' root mean square energy", "program": "dft", "known_error": "In our tests on 39 superconductors it gave 0.3 to 5.5 times the measured transition temperature, and typically 1.3 times, on 20 its λ was typically 1.5 times the value inferred from experiment, and a few metals that hardly superconduct, or don't, got transitions of up to 12 K."}, "notes": ["The mesh of phonons stands for a supercell 15 Å wide. The electrons' smearing of 0.4 eV, with which the phonons were calculated, can hide a weak charge-density wave. For the sums over the Fermi surface, the phonons and their coupling were interpolated onto a much denser mesh.", "With an eighth of the points on the mesh for the Fermi surface, λ comes out within 1%. The full mesh's density of states is within 3% of the converged one. The phonons' own mesh wasn't refined. At q = (0, 0, 1.5) and q = (0.5, 0, 0.5) in the reciprocal axes of the cell that is given, where a distortion would double the primitive cell, the phonons are merely interpolated, so an instability there could be missed.", "Spin–orbit coupling is left out, which may matter with Pb.", "A transition temperature of zero means that none was found down to 0.1 K."], "values": {"electron_phonon_coupling_lambda": 0.31, "lambda_by_the_element_that_moves": {"Li": 0.14, "Pb": 0.17}, "three_lowest_branches_share_of_lambda_percent": 25, "most_strongly_coupled_share_of_the_zone_that_gives_half_of_lambda_percent": 43, "superconducting_temperature_K": 0.0, "superconducting_temperature_at_other_mu_star_K": {"0.10": 0, "0.16": 0}, "superconducting_temperature_anisotropic_K": 0.0, "sommerfeld_coefficient_with_phonon_enhancement_mJ_per_K2_per_mol_of_formula_units": 6.3, "states_of_both_spins_at_fermi_level_per_eV_per_atom": 0.18, "plasma_energy_eV": 4.0, "root_mean_square_fermi_speed_1e6_m_per_s": 0.79, "coupling_weighted_logarithmic_mean_phonon_energy_meV": 12, "coupling_weighted_root_mean_square_phonon_energy_meV": 23, "lambda_times_mean_square_phonon_energy_meV2": 160, "phonon_energy_below_which_half_of_lambda_lies_meV": 7.8, "highest_phonon_energy_meV": 44}, "structure": {"cell": {"a": 4.742, "c": 32.027}, "sites": [["Li", "6c", 0, 0, 0.0883], ["Li", "6c", 0, 0, 0.1787], ["Li", "6c", 0, 0, 0.273], ["Li", "6c", 0, 0, 0.362], ["Pb", "3a", 0, 0, 0], ["Pb", "6c", 0, 0, 0.4528]], "relaxed_in": "r²SCAN", "starting_structure": "a measured one from the Crystallography Open Database"}, "ground_state": {"method": "r²SCAN", "program": "dft", "energy_above_hull_meV_per_atom": 0, "magnetic_order": "none"}, "run_times": {"this_property": ["r²SCAN single point, 2 runs (11 atoms): 5 s (50 k-points) and 10 s (512 k-points) on 4 vCPUs (AMD EPYC).", "r²SCAN relaxation (11 atoms, 242 k-points, 4 steps): 5 s on 16 vCPUs (AMD EPYC).", "r²SCAN DFPT electron–phonon coupling with its ground state, Boltzmann resistivity and Eliashberg equations (11 atoms, 128 k-points, 16-point q-mesh, 3,456-point fine k- and q-mesh): 9.7 min on 60 vCPUs (Intel Xeon).", "Together these used 9.7 vCPU-hours."]}}